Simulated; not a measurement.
{"what": "The least recoil energy that knocks F off a surface, as in sputtering and in the ion step of plasma atomic layer etching", "surface": "Si(100)-(2×1), with one Cl on each dimer atom, then modified (Cl replaced by F: 4 in the cell, or 3.4 per nm²)", "kick": "It's given to the F atom, along the outward normal.", "series": "Other records change the material, its ending, the modifier, its coverage, the kicked atoms or the angle.", "method": "Born–Oppenheimer molecular dynamics in plane-wave PAW DFT, with r²SCAN in VASP, a cutoff of 400 eV and no dipole correction. It has a shifted 2×2 mesh, Gaussian smearing of 0.08 eV, whose free energy it follows, and the PAW files Cl, F, H and Si.", "search": "The kicked atoms are given one common velocity, and the rest start still, at 0 K. Velocity Verlet moves them on VASP's forces, with no thermostat and a time step that keeps each move under about 0.1 Å. As bonds stretch, the electrons are solved again from spin-polarised starts, and a lower state is taken. A trial near the threshold then goes back to about where that state became the lower. The energy that it still gains is added to the outward motion of the kicked atoms and their ligands. A trial ends once the leading atom has turned back, or has come clear, with whatever it carries, by 2.5 Å more than the covalent radii's sum and at least 4 Å, or by 0.8 Å less once it's over the whole slab and pulled by under 0.2 eV/Å. One that does neither in 1.6 ps or 700 steps, or that nears the slab's next image, counts as not leaving. One that is clear counts as leaving if it has energy to spare. That is its kinetic energy along the normal, less the binding that remains and the numerical drift of the total energy, of which a hot molecule, or one with atoms that weren't kicked, is charged only its rise's share. The binding comes from the slab and the fragment calculated apart, each neutral and as it stands. Kicks are tried until one that takes it off and one that doesn't lie within 6%. That assumes that a stronger kick never does less, which can fail where the atom runs into others or can take them with it. Where that seemed likely, a weaker kick was tried too.", "limits": "This is one site and one direction, and counts only the first flight. What leaves is taken to be neutral, and the electrons stay in their lowest state that was found. Their total spin is free to change, which a real flight may be too quick for, and would then cost more. There are no vibrations, which would spread the threshold, and no spin–orbit coupling, which would lower it for a heavy open-shell atom. It isn't the ion energy at which sputtering begins, since an ion passes on only part of its energy, and that has to be turned outwards.", "check_against_measurements": "Three thresholds in r²SCAN were checked against electron-beam damage. A threshold's largest part is the energy to free an atom, which was checked by 24 elements' cohesive energies, without zero-point or spin–orbit terms. In r²SCAN those are a mean of 0.36 eV (6%) off, and the differences between elements 0.51 eV (25%), of which 94% have the right sign. The three thresholds meet the marks that were set beforehand, but those differences miss theirs, of 20%, so a comparison between elemental solids is rough. Its bonds to other elements weren't checked.", "slab": "Cl₄F₄H₁₆Si₅₆, over 118 Å². The slab was cut from the bulk crystal, with 7 atomic layers and an H-capped back. The lowest 2 layers and their H are held. The modified layer is the lowest, in r²SCAN+rVV10 in our DFT code, of those that learned potentials proposed after 6,358 trial structures. A plasma leaves a layer that is less ordered, and often thicker. Its lattice is r²SCAN+rVV10's, from our DFT code. Its free atoms were relaxed in r²SCAN in VASP, to a largest force of 0.03 eV/Å.", "threshold_in_r²SCAN": {"eV": 6.74, "between_eV": [6.53, 6.889], "found": "where the spare energy vanishes, by interpolation", "the_F_leaves_just_above_it_as": "F", "ratio_to_the_frozen_removal_energy": 1.17}, "the_kicked_atoms": {"about": "In r²SCAN, before the kick. Bonds are judged by distance, up to 1.25 times the covalent radii's sum, but none is counted between a compound's cations, and only one for an H on a non-metal. Bader's charges scatter by about 0.1 e between like atoms, and divide a bond between the host's own atoms unreliably.", "kicked_mass_Da": 19.0, "depth_of_the_F_under_the_highest_atom_Å": 0.42, "bonds_to_the_rest_Å": {"F–Si": [1.61]}, "Bader_charges_e": {"the_kicked_F": -0.85, "mean_of_the_atoms_that_hold_it": {"Si": 0.83}}, "the_slab's_gap_on_these_k_points_eV": 1.49}, "frozen_removal_energy": {"about": "The energy to take the kicked atoms far away with every atom frozen, theirs and the slab's, as single points on the r²SCAN structure. The slab and the free atoms are each neutral, and each the lowest that a few starting spins led to. The other methods start from r²SCAN's electronic states, and only rVV10 has long-range dispersion. Nothing relaxes, so it's more than a desorption energy.", "eV": {"r²SCAN": 5.75, "r²SCAN+rVV10": 5.79, "PBEsol": 6.11, "RPBE": 5.52, "HSE06": 5.64}, "the_methods": "agree that it costs energy", "spread_eV": 0.59, "spread_%_of_r²SCAN's": 10.2, "moments_in_r²SCAN_μB": {"free F": 1, "the slab that is left": 1.0}}, "trials_in_r²SCAN": [{"kick_eV": 6.53, "outcome": "F comes clear, but would fall back", "after_fs": 88, "steps_calculated": 42, "highest_rise_Å": 2.94, "kinetic_energy_along_the_normal_eV": 0.2, "binding_that_remains_eV": 0.45, "spare_eV": -0.31, "gained_by_changes_of_spin_state_eV": 0.03, "drift_of_the_total_energy_%_of_the_kick": 0.9}, {"kick_eV": 6.889, "outcome": "F leaves", "after_fs": 71, "steps_calculated": 39, "highest_rise_Å": 3.04, "kinetic_energy_along_the_normal_eV": 0.67, "binding_that_remains_eV": 0.41, "spare_eV": 0.22, "gained_by_changes_of_spin_state_eV": 0.01, "drift_of_the_total_energy_%_of_the_kick": 0.5}, {"kick_eV": 8.351, "outcome": "F leaves", "after_fs": 47, "steps_calculated": 33, "highest_rise_Å": 2.93, "kinetic_energy_along_the_normal_eV": 2.41, "binding_that_remains_eV": 0.43, "spare_eV": 1.94, "gained_by_changes_of_spin_state_eV": 0.1, "drift_of_the_total_energy_%_of_the_kick": 0.6}], "the_slowest_flight_that_left": {"about": "In r²SCAN, after the kick of 6.889 eV. The rise, the kinetic energy and the pull are along the normal, for the centre of mass of the kicked atoms with any ligands that hung on them, less any that have broken away. Their moment is that within the PAW spheres, which hold only part of it.", "columns": ["fs", "rise_Å", "kinetic_energy_eV", "the_cell's_potential_energy_eV", "pull_back_eV_per_Å", "moment_μB"], "rows": [[6.74, 0.53, 5.21, 1.65, 4.06, 0.0], [14.9, 1.06, 3.26, 3.36, 3.15, 0.0], [25.32, 1.59, 1.89, 4.58, 1.98, 0.33], [36.3, 2.02, 1.24, 5.32, 1.18, 0.48], [52.45, 2.53, 0.84, 5.79, 0.43, 0.57], [71.13, 3.04, 0.67, 5.84, 0.12, 0.6]], "hardest_pull_eV_per_Å": 4.1, "at_a_rise_of_Å": 0.45, "as_F_comes_clear": {"angle_from_the_normal_deg": 18, "kinetic_energy_of_its_sideways_motion_eV": 0.07, "kinetic_energy_of_the_slab_eV": 0.35, "largest_move_of_an_atom_of_the_slab_Å": 0.45}}, "least_energy_of_a_particle_that_could_give_the_kick": {"about": "By the kinematics of one elastic head-on collision, from the r²SCAN threshold. They hold only for one direct hit from behind the atom, as by an electron that has crossed a thin foil, and aren't thresholds for a plasma's ions.", "an_ion_eV": {"He": 11.7, "Ne": 6.75, "Ar": 7.72, "Kr": 11.2, "Xe": 15.3}, "an_electron_keV": 55.4}, "tests_of_the_method": {"The frozen removal energy in r²SCAN on a Γ-centred 3×3 mesh": {"eV": 5.75, "difference_eV": 0.0, "difference_%": 0.0}}, "structure": {"about": "In Å, with atoms counted from 0.", "cell": [[10.872, 0.0, 0.0], [0.0, 10.872, 0.0], [0.0, 0.0, 24.9]], "symbols": ["Si", "Si", "Si", "Si", "Si", "Si", "Si", "Si", "Si", "Si", "Si", "Si", "Si", "Si", "Si", "Si", "H", "H", "H", "H", "H", "H", "H", "H", "H", "H", "H", "H", "H", "H", "H", "H", "Si", "Si", "Si", "Si", "Si", "Si", "Si", "Si", "Si", "Si", "Si", "Si", "Si", "Si", "Si", "Si", "Si", "Si", "Si", "Si", "Cl", "F", "Cl", "F", "Si", "Si", "Si", "Si", "Si", "Si", "Si", "Si", "Si", "Si", "Si", "Si", "Si", "Si", "Si", "Si", "Si", "Si", "Si", "Si", "Cl", "F", "Cl", "F"], "positions": [[5.436, 5.436, 2.927], [8.154, 8.154, 2.927], [5.436, 0.0, 2.927], [8.154, 2.718, 2.927], [0.0, 5.436, 2.927], [2.718, 8.154, 2.927], [0.0, 0.0, 2.927], [2.718, 2.718, 2.927], [9.513, 6.795, 4.286], [1.359, 9.513, 4.286], [9.513, 1.359, 4.286], [1.359, 4.077, 4.286], [4.077, 6.795, 4.286], [6.795, 9.513, 4.286], [4.077, 1.359, 4.286], [6.795, 4.077, 4.286], [4.63, 4.63, 2.004], [6.241, 6.241, 2.004], [7.348, 7.348, 2.004], [8.959, 8.959, 2.004], [4.632, 10.068, 2.0], [6.24, 0.804, 2.0], [7.35, 1.914, 2.0], [8.958, 3.522, 2.0], [0.804, 6.24, 2.0], [10.068, 4.632, 2.0], [3.522, 8.958, 2.0], [1.914, 7.35, 2.0], [0.805, 0.805, 2.004], [10.066, 10.066, 2.004], [1.913, 1.913, 2.004], [3.523, 3.523, 2.004], [8.173, 5.417, 5.643], [0.022, 8.132, 5.642], [8.134, 0.02, 5.643], [10.85, 2.74, 5.642], [1.36, 6.794, 7.072], [4.076, 9.514, 7.073], [1.357, 1.362, 6.925], [4.079, 4.075, 6.925], [0.0, 5.437, 8.467], [2.718, 8.154, 8.467], [0.0, 0.001, 8.249], [2.718, 2.719, 8.247], [4.138, 6.734, 9.725], [6.857, 9.453, 9.724], [4.015, 1.422, 9.724], [6.733, 4.14, 9.724], [3.227, 4.928, 10.931], [5.935, 7.657, 10.933], [2.209, 0.51, 10.93], [4.937, 3.217, 10.933], [5.446, 2.707, 12.862], [2.839, 5.316, 12.446], [5.427, 8.166, 12.862], [2.597, 0.123, 12.444], [13.609, -0.019, 5.643], [5.458, 2.696, 5.642], [13.57, -5.416, 5.643], [16.285, -2.695, 5.642], [6.796, 1.358, 7.072], [9.512, 4.078, 7.073], [6.793, -4.074, 6.925], [9.515, -1.361, 6.925], [5.436, 0.001, 8.467], [8.154, 2.719, 8.467], [5.436, -5.435, 8.249], [8.154, -2.717, 8.248], [9.574, 1.298, 9.725], [12.293, 4.017, 9.724], [9.45, -4.014, 9.724], [12.169, -1.296, 9.724], [8.663, -0.507, 10.931], [11.37, 2.221, 10.933], [7.645, -4.926, 10.929], [10.373, -2.218, 10.933], [10.882, -2.728, 12.862], [8.275, -0.12, 12.445], [10.862, 2.73, 12.862], [8.033, -5.313, 12.444]], "held_atoms": [0, 1, 2, 3, 4, 5, 6, 7, 8, 9, 10, 11, 12, 13, 14, 15, 16, 17, 18, 19, 20, 21, 22, 23, 24, 25, 26, 27, 28, 29, 30, 31], "kicked_atoms": [53], "direction_of_the_kick": [0, 0, 1], "moves_of_over_0.2_Å_by_the_end_of_the_trial_at_6.889_eV": {"Si 44": [-0.1, -0.09, 0.24], "Si 48": [-0.04, 0.04, 0.44], "F 53": [0.36, -0.36, 3.04], "Si 69": [0.09, 0.1, 0.24]}}, "run_times": ["r²SCAN relaxation in VASP (80 atoms): 873 s on 32 vCPUs (AMD EPYC).", "single point in VASP (r²SCAN), 7 runs (79 to 80 atoms): 57 to 454 s each on 32 vCPUs (AMD EPYC, Intel Xeon).", "single points of a free atom or molecule in VASP, in several spin states (r²SCAN) (1 atoms): 45 s on 16 vCPUs (AMD EPYC).", "a leg of a r²SCAN trajectory in VASP, 4 runs (80 atoms): 3,457 to 4,549 s each on 32 vCPUs (AMD EPYC, Intel Xeon).", "single points in VASP (r²SCAN, r²SCAN+rVV10, PBEsol, RPBE), 2 runs (79 to 80 atoms): 157 to 513 s each on 32 vCPUs (AMD EPYC).", "single points of a free atom or molecule in VASP, in several spin states (r²SCAN, r²SCAN+rVV10, PBEsol, RPBE) (1 atoms): 59 s on 16 vCPUs (AMD EPYC).", "r²SCAN single point in VASP, with Bader's charges by critic2 (80 atoms): 80 s on 32 vCPUs (AMD EPYC).", "single points in VASP (r²SCAN, HSE06), 2 runs (79 to 80 atoms): 889 to 1,683 s each on 32 vCPUs (AMD EPYC).", "single points of a free atom or molecule in VASP, in several spin states (r²SCAN, HSE06) (1 atoms): 47 s on 16 vCPUs (AMD EPYC)."]}